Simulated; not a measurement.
{"formula": "CaAg3Au", "space_group": "I4mm", "property": "relaxed structure and formation energy", "method": {"name": "r²SCAN", "program": "dft", "known_error": "On alloys and other crystals with few anions or none in our tests, it missed measured formation enthalpies by 0.05 eV per atom and volumes by 1.5% on average. Its competing phases and elements may have used any of our builds. Put on one zero, their energies agreed within 0.13 meV per atom in nine of ten, but about one magnetic run in fifty ended in another state."}, "notes": ["A learned potential took the relaxation's first steps, and DFT finished it. No distortion of lower symmetry was looked for, except any that an order of spins or orbitals brings, so the crystal may be unstable against one.", "The values with spin–orbit coupling rest on a further run, with no atom moved. All the others leave it out.", "The hull is built from a list of measured and predicted phases of these elements, in the same method. Most of those were relaxed by a learned potential and then loosely by DFT, which in a few left the potential's cell as it was.", "In our tests the cohesive energies of 22 transition metals missed by 0.4 eV per atom on average, and a compound carries its elements' errors in proportion.", "The states at the Fermi level are averaged over about 0.1 eV.", "A label such as Ag1 counts that element's sites, in the structure's order.", "The formation energy is relative to fcc Ca, fcc Ag and fcc Au.", "Our list of phases has no other structure of this formula, so none was compared."], "values": {"formation_energy_eV_per_atom": -0.268, "energy_above_hull_meV_per_atom": 79, "cohesive_energy_eV_per_atom": 3.09, "band_gap_eV": 0.0, "states_at_fermi_level_per_eV_per_atom": 0.39, "unenhanced_sommerfeld_coefficient_mJ_per_K2_per_mol_of_atoms": 0.93, "density_g_per_cm3": 8.67, "volume_Å3_per_atom": 21.48, "magnetic_order": "none", "formation_energy_with_spin_orbit_eV_per_atom": -0.271, "band_gap_with_spin_orbit_eV": 0.0, "states_at_fermi_level_with_spin_orbit_per_eV_per_atom": 0.39, "dimensions_of_bonding": 3, "is_polar": true, "nearest_neighbours_Å": {"Ag–Au": 2.69, "Ag–Ag": 2.79, "Ca–Au": 3.08}, "neighbours": {"Ca": "4 Au at 3.08 Å and 4 Ag at 3.24 Å", "Ag1": "1 Au at 2.69 Å, 4 Ag at 2.79 Å and 4 Ca at 3.24 Å", "Ag2": "6 Ag (2 at 2.79 and 4 at 2.85 Å) and 2 Au at 2.83 Å", "Au": "5 Ag (1 at 2.69 and 4 at 2.83 Å) and 4 Ca at 3.08 Å"}, "lowest_mixture_of_other_formulas": [{"formula": "CaAgAu", "space_group": "Pnma", "share_of_atoms": 0.6, "formation_energy_eV_per_atom": -0.579, "structure_is_by_analogy": true}, {"formula": "Ag", "share_of_atoms": 0.4}], "energy_above_that_mixture_meV_per_atom": 79}, "structure": {"cell": {"a": 4.036, "c": 13.188}, "sites": [["Ca", "2a", 0, 0, 0], ["Ag", "2a", 0, 0, 0.3835], ["Ag", "4b", 0, 0.5, 0.2372], ["Au", "2a", 0, 0, 0.5872]], "relaxed_in": "r²SCAN", "before_relaxation": {"source": "a calculated one from the Alexandria database", "space_group": "I4mm", "cell": {"a": 4.086, "c": 13.288}, "sites": [["Ca", "2a", 0, 0, 0], ["Ag", "2a", 0, 0, 0.3838], ["Ag", "4b", 0, 0.5, 0.2368], ["Au", "2a", 0, 0, 0.5869]]}}, "notes_on_the_results": {"notes": ["No lower state came from starting with parallel spins."]}, "run_times": {"relaxation_and_ground_state": ["The learned potential PET-MAD, first guess at the structure, which DFT may not use (5 atoms): 10 s on 4 vCPUs (Intel Xeon).", "r²SCAN single point, 5 runs (5 atoms): from 6 s (288 k-points, light settings) to 12 s (800 k-points) on 4 vCPUs, summing to 47 s.", "r²SCAN relaxation (5 atoms, 400 k-points, 5 steps): 12 s on 4 vCPUs (AMD EPYC).", "r²SCAN single point with band energies (5 atoms, 400 k-points, bands at 184 k-points): 53 s on 4 vCPUs (Intel Xeon).", "r²SCAN single point with density of states (5 atoms, 147 k-points, 1,176-point k-mesh for the density of states): 18 s on 4 vCPUs (Intel Xeon).", "r²SCAN+SOC single point with density of states (5 atoms, 147 k-points, 1,176-point k-mesh for the density of states): 19 s on 16 vCPUs (Intel Xeon).", "Together these used 14 vCPU-minutes."]}}